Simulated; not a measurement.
{"formula": "CdTe", "space_group": "P6_3mc", "property": "large polarons", "method": {"name": "r²SCAN+rVV10, by Fröhlich's model and Feynman's solution of it, from the band masses, the Born charges and the vibrations at Γ, with the response to a field in r²SCAN", "program": "dft", "known_error": "In our tests on six simple semiconductors and halides, the electrons' coupling lay within 20% of the value that follows from measurements in five (listed by Devreese, arXiv:cond-mat/0004497) and was half of it in CuCl (whose measured phonon we took from memory), and holes, edges of d or f bands and compounds of Pb, Bi or Po weren't tested."}, "notes": ["Spin–orbit coupling is left out. Where the edge is made of the p, d or f levels of Te, it can change a mass severalfold, and the other values change with the mass.", "Masses are in electron masses, at the polar phonons' energy from each band edge, and α is the Fröhlich coupling. The model leaves out short-range forces, which can trap a carrier whatever its α.", "The remaining notes are on the crystal's structure and ground state.", "The gap in r²SCAN+rVV10 is typically 20 to 30% too narrow, by our tests.", "With spin–orbit coupling a gap in r²SCAN+rVV10 is usually too narrow, so it needn't be nearer the real one than the gap without."], "caution": "Some of these results are doubtful; see the notes after them.", "values": {"electron_frohlich_coupling": 0.303, "electron_polaron_binding_meV": 6.3, "electron_polaron_mass_m_e": 0.099, "hole_frohlich_coupling": 0.751, "hole_polaron_binding_meV": 16, "hole_polaron_mass_m_e": 0.85, "mean_longitudinal_polar_phonon_meV": 21}, "structure": {"cell": {"a": 4.605, "c": 7.55}, "sites": [["Cd", "2b", "1/3", "2/3", 0], ["Te", "2b", "1/3", "2/3", 0.3742]], "relaxed_in": "r²SCAN+rVV10", "starting_structure": "a calculated one from the Materials Project"}, "ground_state": {"method": "r²SCAN+rVV10", "program": "dft", "energy_above_hull_meV_per_atom": 0, "magnetic_order": "none"}, "notes_on_the_results": {"notes": ["ε∞ is 7.27 and ε₀ is 10.1, and 1/ε∞ − 1/ε₀, as a mean over directions, is 0.0385. The longitudinal polar modes that screen most lie at about 21 meV.", "Electrons, at Γ: the conductivity mass is 0.094, and α uses ⟨√m⟩² = 0.094. Summed over the polar modes, α is 0.30, and with a mean phonon of 21 meV the length √(ħ/2mω) is 44.4 Å. The polaron is bound by 6.3 meV, and its mass is 0.099.", "Holes, at Γ: the conductivity mass is 0.72, and α uses ⟨√m⟩² = 0.57, over 2 bands. Summed over the polar modes, α is 0.75, and with a mean phonon of 21 meV the length √(ħ/2mω) is 17.9 Å. The polaron is bound by 15.6 meV, and its mass is 0.85. With the band's anisotropy, the coupling is taken to add to the polaron's mass as α = 0.93 would in a round band. By direction and band, the masses run from about 0.087 to 1.2 or more, so one mass stands for them only roughly.", "With so narrow a calculated gap, ε∞ and a light band's mass can be far off, and the polarons' values with them."]}, "run_times": {"this_property": ["r²SCAN+rVV10 finite-difference Γ-point phonons with their ground state (4 atoms, 196 k-points): 22 s on 16 vCPUs (AMD EPYC).", "r²SCAN DFPT permittivity and Born charges with their ground state (4 atoms, 196 k-points, 1,568-point k-mesh for the field's response in a reduced basis): 4.1 min on 4 vCPUs (AMD EPYC).", "r²SCAN+rVV10 single point with band energies (4 atoms, 75 k-points, bands at 42 k-points): 10 s on 4 vCPUs (AMD EPYC).", "Together these used 23 vCPU-minutes."]}}